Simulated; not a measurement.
{"material": "amorphous SiO₂/largely crystalline HfO₂ with an oxide layer of 50% P and 50% U", "family": "dipole layers between amorphous silica and largely crystalline hafnia", "design": {"dopant": "U", "codopant": "P", "share": 50}, "added_cations_1e14_per_cm2": {"P": 3.63, "U": 3.63}, "method": "Learned potentials made this structure. NEP89 quenched the two films, and PET-MAD relaxed them, and then, with every mass set to 25 u, melted the middle of the stack at 5000 K, held it at 3200 K for 4.5 ps, cooled it to 1400 K in 9 ps and then to 100 K, and relaxed it. r²SCAN at 500 eV (PAW, Γ point, dipole correction) then relaxed it for up to 12 steps, towards 0.12 eV/Å. Atoms tagged 0 stayed where the potentials put them, and those tagged 2 moved as one body. The undoped stacks' and crystalline oxides' values were calculated beforehand in the DFT code, with the same PAW files. A threshold shift is the vacuum step of a blank, which is the same stack with a layer of HfO₂, less this stack's. In trials with P alone, no chain of bonds joined the silica to the hafnia in 3 of 16 cells. The shift of such a cell is that of two separate faces with the oxide between them, and not of a bonded gate stack.", "check_against_measurements": "This method missed its check: for six elements, differences between mean shifts were 0.32 V off, where 0.25 was allowed and predicting no change gives 0.44. That supports a large change's direction, and not its size. The other quantities are unchecked. No measured shift was compared for P. No measured shift was compared for U.", "limits": "There is no silicon channel, gate metal or fixed charge, and the layer was put at the interface by hand. The potentials have no explicit long-range electrostatics. PET-MAD's energies favour large dipoles more than r²SCAN's do, so it probably exaggerates differences between layers. The slab's free faces can set its gap. The melt's height is fixed by an assumed volume for each oxide, which the added thickness mostly repeats.", "note": "This is one small glass. Its step scatters from glass to glass by 0.6 to 1.2 V, depending on the layer, so only the mean of many is a prediction. A state's shares are as the DFT code divides it among the atoms, and another division would give other shares.", "zero_of_the_shifts": "The blank only adds HfO₂ to HfO₂, which should shift nothing, yet its vacuum step lies 0.26 ± 0.05 V from that of the stack with no layer, for an unknown cause. So the zero of these shifts is unsure by about that much, and those from the blank were mostly more negative than the measured ones.", "threshold_shift_of_all_cells_V": {"mean": -0.467, "standard_error": 0.073, "cells": 119, "mean_from_the_stack_with_no_layer": -0.19}, "r2SCAN": {"vacuum_step_hafnia_less_silica_eV": -0.837, "slab_gap_eV": 0.656, "highest_filled_state_shares": {"Si": 0.0, "O": 0.95, "Hf": 0.05, "P": 0.0, "U": 0.0}, "lowest_empty_state_shares": {"Si": 0.0, "O": 0.08, "Hf": 0.0, "P": 0.0, "U": 0.92}, "threshold_shift_V": -0.41, "largest_force_left_eV_per_angstrom": 0.531, "dopants": {"P": {"effective_coordination_number": 3.96, "oxygen_bond_angstrom": 1.539, "share_of_its_oxygens_on_Si": 0.06, "share_of_its_oxygens_on_Hf": 0.69}, "U": {"effective_coordination_number": 4.64, "oxygen_bond_angstrom": 2.03, "share_of_its_oxygens_on_Si": 0.28, "share_of_its_oxygens_on_Hf": 0.17}}, "Si_O_Si_bridges": 44, "oxygens_on_one_Si": 8, "O_O_bonds": 0}, "structure_from_the_learned_potentials": {"cell_angstrom": [10.5, 10.5, 31.0], "elements": "Si O O O O O O Si O Si O O Si O Si Si O O O O O O O Si O Si Si Si O Si O O Si O Si O O O Si Si O O O O O O Si Si O O O O O O Si Si O O O O O Si Si O O O O Si O Si O Si Hf O O Hf O O Hf Hf Hf O O Hf O O Hf O O O O O O Hf Hf O O Hf O O O O O O O O Hf O O Hf O O Hf Hf O O Hf O O O O O O Hf O Hf O O O Hf O O O Hf Hf Hf Hf O O O O O Hf Hf O O O O P O O O O P O O U O O O P O O U O O U O P O O O O U", "tags": "111010101010111010011001010101100011111010010110000111001101001101000001211112221112221121212212111211121112221221221211222121111212212121212222111111111111111111111111111111", "positions_angstrom": [[4.045, 7.452, 12.347], [2.364, 0.167, 11.196], [9.026, 5.048, 13.081], [4.388, 4.452, 6.363], [2.649, 8.166, 11.919], [7.135, 4.186, 6.296], [2.601, 2.552, 11.983], [8.097, 5.47, 6.672], [4.931, 7.15, 11.032], [2.338, 1.19, 6.108], [6.518, 1.429, 10.07], [5.652, 2.505, 7.741], [5.233, 8.245, 9.836], [7.316, 6.745, 10.003], [9.343, 4.831, 11.506], [0.326, 8.301, 8.733], [8.987, 8.845, 15.993], [5.387, 7.601, 8.341], [7.51, 8.94, 7.274], [0.883, 10.355, 16.316], [0.897, 6.208, 13.845], [2.685, 3.723, 8.076], [7.8, 0.941, 7.865], [1.024, 2.607, 11.461], [9.202, 10.196, 5.719], [6.318, 0.297, 11.227], [0.176, 9.542, 6.05], [10.005, 5.493, 14.297], [9.549, 5.746, 5.971], [3.47, 1.375, 11.219], [9.759, 6.24, 10.845], [5.148, 8.707, 6.079], [6.307, 1.23, 8.512], [0.181, 9.492, 7.665], [2.569, 9.162, 10.677], [2.809, 5.505, 15.524], [8.025, 4.321, 10.636], [3.855, 9.102, 9.733], [7.364, 5.222, 9.406], [5.132, 10.328, 6.335], [4.721, 8.552, 13.351], [1.743, 5.409, 6.136], [5.978, 4.854, 8.577], [0.202, 3.97, 11.541], [0.517, 6.892, 7.942], [3.601, 1.918, 9.693], [2.435, 6.481, 14.338], [0.481, 6.482, 6.368], [0.49, 7.967, 5.583], [2.345, 2.781, 5.65], [3.814, 0.568, 5.79], [6.276, 9.354, 10.427], [1.371, 8.617, 9.83], [0.295, 1.566, 12.468], [2.765, 4.144, 6.505], [6.256, 7.944, 7.01], [3.523, 6.165, 13.154], [2.675, 8.047, 14.852], [8.501, 5.274, 8.247], [4.85, 0.803, 11.835], [6.557, 0.323, 5.673], [7.849, 10.387, 6.603], [3.81, 9.211, 14.546], [9.38, 8.366, 9.503], [1.267, 0.123, 5.478], [1.033, 2.339, 9.852], [5.297, 0.058, 7.961], [2.272, 2.344, 8.821], [1.971, 1.234, 7.691], [5.749, 4.013, 7.187], [7.004, 6.656, 6.392], [8.685, 7.438, 10.608], [9.947, 2.216, 25.087], [1.528, 9.655, 19.744], [4.021, 2.249, 21.227], [0.441, 5.783, 21.285], [6.633, 0.42, 22.008], [3.549, 3.964, 25.513], [2.106, 7.463, 23.992], [4.697, 5.713, 25.079], [1.712, 9.02, 17.855], [1.461, 2.22, 20.06], [4.208, 5.203, 20.921], [9.945, 5.715, 25.095], [5.947, 5.714, 23.495], [5.989, 0.463, 25.461], [3.206, 0.555, 20.115], [1.757, 3.952, 21.928], [8.797, 7.466, 25.522], [1.529, 2.415, 15.328], [8.8, 0.472, 25.521], [1.962, 0.329, 21.91], [8.798, 3.964, 25.517], [4.696, 9.21, 25.085], [0.59, 9.194, 21.427], [0.696, 9.208, 23.51], [9.801, 4.171, 21.219], [6.046, 2.191, 21.166], [6.853, 3.997, 21.832], [0.74, 3.966, 25.46], [7.28, 7.477, 21.819], [7.522, 0.271, 12.261], [5.644, 6.816, 19.463], [3.224, 9.212, 23.698], [9.742, 0.371, 21.414], [4.578, 9.804, 15.798], [3.467, 7.18, 20.539], [8.476, 2.216, 23.698], [0.74, 0.465, 25.46], [7.362, 7.465, 23.988], [4.063, 9.244, 20.648], [3.548, 7.463, 25.512], [9.948, 9.214, 25.097], [2.924, 3.738, 20.27], [8.475, 9.217, 23.711], [3.221, 5.714, 23.696], [6.039, 9.123, 21.298], [0.703, 2.214, 23.504], [4.077, 4.432, 18.015], [6.898, 9.323, 14.451], [0.695, 5.718, 23.508], [3.227, 2.212, 23.703], [5.99, 3.97, 25.46], [5.23, 0.106, 17.561], [3.549, 0.461, 25.516], [6.112, 5.843, 21.381], [10.061, 7.531, 21.066], [5.261, 2.215, 17.068], [1.956, 7.489, 21.838], [7.363, 0.466, 23.993], [5.912, 8.789, 18.068], [8.474, 5.716, 23.707], [5.988, 7.46, 25.456], [0.199, 2.457, 21.486], [7.36, 3.966, 23.988], [2.724, 5.881, 17.425], [4.696, 2.213, 25.092], [4.725, 6.755, 17.064], [5.95, 2.22, 23.509], [5.803, 3.3, 19.324], [0.739, 7.466, 25.47], [5.95, 9.209, 23.503], [2.111, 3.963, 23.987], [2.112, 0.462, 23.989], [9.61, 5.983, 18.526], [5.366, 0.623, 19.626], [2.957, 7.605, 18.609], [3.279, 10.361, 18.071], [0.629, 3.317, 16.23], [9.136, 6.439, 15.238], [10.105, 2.403, 16.912], [10.333, 4.15, 15.177], [9.596, 0.777, 19.027], [5.838, 7.255, 17.957], [7.202, 6.77, 17.473], [8.051, 1.875, 20.481], [9.369, 7.214, 17.212], [8.316, 8.058, 12.037], [10.12, 8.967, 18.164], [4.876, 7.411, 21.912], [8.67, 0.506, 20.235], [3.495, 2.325, 18.787], [9.43, 0.722, 14.799], [0.965, 0.615, 14.206], [1.88, 5.552, 19.795], [1.346, 4.179, 17.234], [8.475, 9.378, 13.67], [7.858, 9.743, 20.095], [4.762, 3.057, 18.226], [2.867, 10.468, 13.978], [7.488, 0.481, 17.16], [1.088, 7.197, 16.967], [10.405, 9.405, 13.299], [9.359, 0.306, 16.964]]}, "structure_after_r2SCAN": {"cell_angstrom": [10.5, 10.5, 31.0], "elements": "Si O O O O O O Si O Si O O Si O Si Si O O O O O O O Si O Si Si Si O Si O O Si O Si O O O Si Si O O O O O O Si Si O O O O O O Si Si O O O O O Si Si O O O O Si O Si O Si Hf O O Hf O O Hf Hf Hf O O Hf O O Hf O O O O O O Hf Hf O O Hf O O O O O O O O Hf O O Hf O O Hf Hf O O Hf O O O O O O Hf O Hf O O O Hf O O O Hf Hf Hf Hf O O O O O Hf Hf O O O O P O O O O P O O U O O O P O O U O O U O P O O O O U", "tags": "111010101010111010011001010101100011111010010110000111001101001101000001211112221112221121212212111211121112221221221211222121111212212121212222111111111111111111111111111111", "positions_angstrom": [[3.876, 7.529, 12.441], [2.429, 0.117, 11.296], [8.89, 4.983, 13.045], [4.388, 4.452, 6.363], [2.47, 8.022, 11.822], [7.135, 4.186, 6.296], [2.547, 2.543, 11.998], [8.097, 5.47, 6.672], [4.881, 7.243, 11.195], [2.338, 1.19, 6.108], [6.554, 1.351, 10.091], [5.652, 2.505, 7.741], [5.154, 8.213, 9.86], [7.278, 6.672, 10.053], [9.287, 4.739, 11.489], [0.326, 8.301, 8.733], [8.221, 8.938, 16.113], [5.387, 7.601, 8.341], [7.51, 8.94, 7.274], [0.169, 10.447, 16.661], [0.741, 6.099, 13.801], [2.685, 3.723, 8.076], [7.8, 0.941, 7.865], [0.979, 2.521, 11.485], [9.202, 10.196, 5.719], [6.252, 0.254, 11.271], [0.176, 9.542, 6.05], [9.758, 5.628, 14.247], [9.549, 5.746, 5.971], [3.446, 1.384, 11.251], [9.743, 6.136, 10.821], [5.148, 8.707, 6.079], [6.307, 1.23, 8.512], [0.181, 9.492, 7.665], [2.496, 9.143, 10.686], [2.467, 5.484, 15.622], [7.995, 4.228, 10.595], [3.734, 8.987, 9.685], [7.359, 5.177, 9.398], [5.132, 10.328, 6.335], [4.24, 8.793, 13.428], [1.743, 5.409, 6.136], [5.978, 4.854, 8.577], [0.12, 3.861, 11.585], [0.517, 6.892, 7.942], [3.582, 1.901, 9.713], [2.223, 6.46, 14.398], [0.481, 6.482, 6.368], [0.49, 7.967, 5.583], [2.345, 2.781, 5.65], [3.814, 0.568, 5.79], [6.174, 9.344, 10.431], [1.192, 8.828, 9.894], [0.24, 1.472, 12.504], [2.765, 4.144, 6.505], [6.256, 7.944, 7.01], [3.432, 6.25, 13.32], [2.318, 8.013, 14.966], [8.501, 5.274, 8.247], [4.842, 0.875, 11.868], [6.557, 0.323, 5.673], [7.849, 10.387, 6.603], [3.354, 9.266, 14.71], [9.329, 8.248, 9.397], [1.267, 0.123, 5.478], [1.028, 2.299, 9.863], [5.297, 0.058, 7.961], [2.272, 2.344, 8.821], [1.971, 1.234, 7.691], [5.749, 4.013, 7.187], [7.004, 6.656, 6.392], [8.697, 7.346, 10.535], [9.067, 2.036, 25.472], [0.738, 9.388, 20.078], [3.189, 2.092, 21.572], [-0.409, 5.582, 21.732], [5.802, 0.244, 22.357], [2.669, 3.784, 25.898], [1.226, 7.283, 24.377], [3.817, 5.533, 25.465], [1.016, 8.881, 18.182], [0.688, 2.019, 20.372], [3.399, 5.105, 21.146], [9.065, 5.535, 25.48], [5.067, 5.534, 23.88], [5.109, 0.283, 25.846], [2.398, 0.446, 20.454], [0.947, 3.732, 22.308], [7.917, 7.286, 25.907], [0.798, 2.567, 15.367], [7.92, 0.292, 25.907], [1.064, 0.195, 22.25], [7.918, 3.784, 25.902], [3.816, 9.03, 25.47], [-0.248, 8.996, 21.794], [-0.184, 9.028, 23.895], [9.025, 3.927, 21.547], [5.222, 2.03, 21.541], [6.005, 3.828, 22.217], [-0.14, 3.786, 25.845], [6.436, 7.302, 22.222], [7.305, 0.046, 12.466], [5.09, 6.739, 19.782], [2.344, 9.032, 24.083], [8.91, 0.204, 21.664], [4.117, 9.813, 15.993], [2.575, 7.062, 20.888], [7.596, 2.036, 24.083], [-0.14, 0.285, 25.845], [6.482, 7.285, 24.373], [3.259, 9.126, 20.984], [2.669, 7.283, 25.897], [9.068, 9.034, 25.482], [2.083, 3.627, 20.649], [7.595, 9.037, 24.096], [2.341, 5.534, 24.082], [5.221, 8.928, 21.686], [-0.177, 2.034, 23.889], [3.482, 4.377, 18.19], [6.562, 8.333, 14.13], [-0.185, 5.538, 23.893], [2.348, 2.032, 24.088], [5.11, 3.79, 25.845], [4.475, 0.05, 17.897], [2.669, 0.281, 25.901], [5.274, 5.677, 21.744], [9.238, 7.33, 21.373], [4.575, 2.118, 17.465], [1.11, 7.354, 22.23], [6.483, 0.286, 24.379], [5.192, 8.772, 18.425], [7.594, 5.536, 24.092], [5.109, 7.28, 25.841], [-0.554, 2.214, 21.843], [6.48, 3.786, 24.373], [2.246, 5.81, 17.506], [3.816, 2.033, 25.478], [4.197, 6.719, 17.371], [5.07, 2.04, 23.895], [4.998, 3.231, 19.736], [-0.141, 7.286, 25.855], [5.07, 9.029, 23.888], [1.231, 3.783, 24.372], [1.232, 0.282, 24.374], [8.98, 5.66, 18.052], [4.522, 0.565, 19.92], [2.216, 7.401, 18.878], [2.526, 10.245, 18.34], [-0.022, 3.446, 16.382], [8.931, 6.887, 14.838], [9.428, 2.54, 17.023], [9.766, 4.52, 15.478], [8.733, 0.569, 19.267], [5.265, 7.242, 18.313], [6.668, 6.9, 17.774], [7.169, 1.68, 20.723], [8.76, 7.173, 17.133], [8.437, 8.052, 11.949], [9.398, 8.831, 18.252], [4.018, 7.234, 22.226], [7.813, 0.327, 20.509], [2.706, 2.327, 19.088], [8.991, 0.761, 14.858], [0.408, 0.658, 14.419], [1.008, 5.417, 20.283], [0.847, 4.165, 17.383], [8.173, 8.988, 13.759], [7.006, 9.562, 20.411], [4.028, 2.994, 18.582], [2.301, 10.524, 14.291], [6.886, 0.485, 17.333], [0.476, 7.181, 17.045], [10.167, 9.372, 13.655], [8.718, 0.324, 17.169]]}, "run_times": ["melt and quench of 2 cells with the learned potential PET-MAD, 64 runs (174 atoms): 2,369 to 5,615 s each on 4 vCPUs (AMD EPYC, Intel Xeon).", "r²SCAN relaxation, 128 runs (174 atoms): 483 to 8,116 s each on 16 vCPUs (AMD EPYC, Intel Xeon).", "HSE06 single point, 4 runs (174 atoms): 619 to 844 s each on 16 vCPUs (AMD EPYC)."]}